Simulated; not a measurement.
{"formula": "Ti2O3", "space_group": "Cc", "property": "refractive index and optical absorption", "method": {"name": "r²SCAN+U by independent particles, moved to HSE06's gap, without excitons, local fields, phonons or spin–orbit coupling", "program": "dft", "known_error": "We have no test on magnets, and in our tests on 54 other crystals with direct gaps over 1.2 eV, it missed the refractive index measured below the gap by 3% on average."}, "notes": ["In a magnet one shift for all transitions is crude, and those within an ion's own shell, which colour many such crystals, are missing.", "HSE06 can hold up moments and open a false gap in a compound that is really a metal, as many with one d electron or a mixed valence are.", "The onsets share the error of HSE06's gap. In our tests on seven magnetic oxides of Ti or V, HSE06's gap was 0.9 to 2.2 eV wider than the measured one.", "Coordinates of k are in the reciprocal axes of the conventional cell.", "The remaining notes are on the crystal's structure and ground state.", "r²SCAN+U can choose the wrong magnetic order, or give one to a crystal that really has none.", "A U can give moments to a compound with one d electron that really has none, as it does the metal SrVO₃, and VO₂, whose ions really pair.", "With a U, an order of the d orbitals can distort a crystal far more than it really does."], "caution": "Some of these results are doubtful; see the notes after them.", "structure": {"cell": {"a": 5.238, "b": 9.109, "c": 9.579, "beta": 91.09}, "sites": [["Ti", "4a", 0, 0.0042, 0], ["Ti", "4a", 0.0028, 0.3293, 0.4614], ["Ti", "4a", 0.0046, 0.3311, 0.7489], ["Ti", "4a", 0.0049, 0.3396, 0.0358], ["O", "4a", 0.1455, 0.1756, 0.6084], ["O", "4a", 0.1616, 0.4732, 0.6145], ["O", "4a", 0.1863, 0.1662, 0.1052], ["O", "4a", 0.3203, 0.3491, 0.8908], ["O", "4a", 0.3528, 0.0146, 0.393], ["O", "4a", 0.3604, 0.3143, 0.3821]], "relaxed_in": "r²SCAN+U (U = 1.4 eV on Ti)", "starting_structure": "a calculated one from the Materials Project"}, "values": {"refractive_index_at_long_wavelengths": 2.35, "electronic_permittivity": 5.51, "refractive_index_at_589_nm": 2.9, "refractive_index_at_589_nm_by_polarisation": {"at 32° from c": 2.7, "at 3° from b": 2.98, "at 31° from a": 3.03}, "birefringence_at_long_wavelengths": 0.076, "birefringence_at_589_nm": 0.324, "abbe_number": null, "onset_of_direct_absorption_at_1_per_μm_eV": 2.04, "onset_above_band_gap_eV": 0.24, "onset_of_direct_absorption_at_10_per_μm_eV": 2.3, "direct_absorption_at_589_nm_per_μm": 6.0, "efficiency_of_an_ideal_solar_cell_0.5_μm_thick_by_direct_absorption_percent": 18.6}, "measured": ["Measured on Ti2O3 (R-3c): electronic permittivity 31.2 (in the basal plane, IR reflectance oscillator fit)."], "ground_state": {"method": "r²SCAN+U", "program": "dft", "energy_above_hull_meV_per_atom": 68, "magnetic_order": "antiferromagnetic", "kind_of_order_is_decided_in_this_method": false}, "notes_on_the_results": {"notes": ["Every transition is moved up by 0.83 eV, which makes the least direct gap 2.04 eV, as in HSE06. The band gap in HSE06 is 1.80 eV, and without phonons nothing is absorbed between the two.", "The transition across r²SCAN+U's least direct gap, at a point near k = (0.35, 0.25, 0.19), is weak: its Kane energy 2|p|²/m is 0.02 eV, as a mean over polarisations. No transition at that point up to 3.0 eV higher has a mean Kane energy of 1 eV.", "The polarisations' onsets lie close together: their spread, from where one reaches 1 per μm to where all do, is 0.05 eV.", "Up to 9 eV, the mean ε₂, smoothed by 0.1 eV, has peaks of 4.2 at 2.7 eV and 1.3 at 4.5 eV.", "Light of 589 nm lies above the direct gap, so the index there is the real part of a complex one, which we haven't tested and which can change fast with the wavelength. The mean index rises by 0.1231 from 656 to 486 nm, for an Abbe number of 15.4, which doesn't count, since the crystal absorbs at or near those wavelengths.", "Sunlight (AM1.5G) offers 19.6 mA/cm² above the band gap of 1.80 eV, of which a film 500 nm thick on a mirror, with no reflection at its front, absorbs 13.6 by direct transitions. With only the radiative loss of a perfect absorber with that gap, a film's efficiency would be 18.6%.", "The remaining notes are on the crystal's structure and ground state.", "The crystal's relaxation began in space group P-31c with 20 atoms in the primitive cell, and didn't keep that symmetry.", "The crystal lies 68 meV per atom above another structure of this formula, one from OQMD in space group Immm.", "Another structure of this formula, one from the Materials Project in space group C2/c, lies 56 meV per atom below the crystal.", "The magnetic order is undecided, since the lowest states are too close to rank with confidence."]}, "run_times": {"this_property": ["HSE06 single point with band energies (20 atoms, 32 k-points, bands at 2 k-points, spin-polarised): 91 s on 16 vCPUs (AMD EPYC).", "r²SCAN+U single point with independent-particle optics (20 atoms, 160 k-points, 40-point k-mesh for the optics, 177 bands, k·p interpolation between the k-points, spin-polarised): 2.1 min on 16 vCPUs (Intel Xeon).", "r²SCAN+U single point with independent-particle optics (20 atoms, 160 k-points, 1 k-point for the optics, 66 empty bands, spin-polarised): 5.0 min on 16 vCPUs (Intel Xeon).", "Together these used 2.3 vCPU-hours."]}}